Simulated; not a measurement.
{"material": "perovskite SrHfO₃ with 1 In for Hf and 1 Ta for Hf in 8 formula units, in the lowest arrangement found, stress-free", "wanted": "its permittivity, soft modes and gap, as a capacitor's dielectric", "series": ["perovskite SrMO₃ with 1 In for M and 1 Ta for M in 8 formula units, in the lowest arrangement found, stress-free: M changes", "perovskite SrHfO₃ with 1 M for Hf and 1 Ta for Hf in 8 formula units, in the lowest arrangement found, stress-free: M changes", "perovskite SrHfO₃ with 1 In for Hf and 1 M for Hf in 8 formula units, in the lowest arrangement found, stress-free: M changes", "perovskite SrHfO₃ with 1 In for Hf in 8 formula units, made neutral, in the lowest arrangement found, stress-free: what makes it neutral changes", "perovskite AHfO₃ with 1 In for Hf and 1 Ta for Hf in 8 formula units, in the lowest arrangement found, stress-free: A changes"], "method": "Plane-wave PAW DFT in VASP 6.6.1 (a patched build, r10), at 0 K and without spin, in a neutral periodic cell, Sr₈Hf₆InTaO₂₄. It has a cutoff of 600 eV, mostly the GW potentials, a correction for Pulay stress, and 8 k-points, moved a quarter of a step off Γ. The learned potential PET-MAD relaxed all 3 distinct arrangements of the added and missing atoms. It then searched for distortions from 40 shaken starts, and PBEsol relaxed its lowest 2 minima and went on from the lowest. As the cell repeats, its added Ta and In atoms form endless rows of sites under 4 Å apart. Each functional relaxed the atoms and the lattice itself, and went on downhill wherever a vibration at Γ was unstable, alone or with a strain, whose stiffness was taken from the learned potential. So only distortions with this cell's period were tried. Force constants are by central differences: along all 117 directions in PBEsol, and along the soft and polar ones (16 in r²SCAN+rVV10 and 18 in the LDA) in the others, with PBEsol's between the rest. Optical permittivities and Born charges are by perturbation theory, which VASP doesn't have for meta-GGAs. So each permittivity that is labelled r²SCAN+rVV10 has that functional's structure and forces, but PBEsol's optical part and Born charges on that structure. For fields of 1 MV/cm, the atoms are relaxed at fixed strain under the field's forces on their zero-field Born charges, with the symmetry that the field leaves. Gaps are on a finer mesh through Γ. A hybrid's is for the r²SCAN+rVV10 structure, as PBEsol's gap there plus the hybrid's change from it on a coarse mesh. The dielectric-dependent hybrid is PBE0 with its share of exact exchange set to 1 over PBEsol's mean optical permittivity there.", "definitions": "Permittivities are relative and at fixed strain, for one domain with classical ions at 0 K, and have no part from moving walls, hopping defects or carriers. a, b and c are the conventional axes of the ideal perovskite structure, as this cell deforms them. Where it shears them, values along a, b and c are along the three perpendicular directions that lie nearest to them. A mean is a third of the trace. A numerical range is for every force constant being 0.1 eV/Å² stiffer or softer, and a permittivity is given as over a value where a direction that carries a dipole is too flat to resolve. The permittivity between two fields is the change in electric displacement over the change in field, each applied to the relaxed cell. An axis's soft mode is the lowest transverse vibration that gives at least a tenth of the ions' permittivity along it, or else the one that gives most. Where several give about a tenth, a slight change in the forces can change which that is. A negative frequency is an imaginary one. A polar distortion is one that allows a polarisation which the ions on their ideal sites wouldn't, and may be only a dopant's off-centring. Shifts are from the nearest ideal sites, less the anions' mean shift. Their polarisation has no part from the electrons, and includes that of the atoms that move around a dopant or vacancy, which isn't ferroelectricity. Space groups hold within 0.012 Å, and coordinations are Hoppe's effective ones. A cell's framework is the bonds of the cations on Hf's sites, up to 1.3 times each one's mean length. The cell counts as its phase while it keeps most of the ideal framework's bonds, gains few others, and keeps roughly its shape, so it may be tilted, distorted, or rebuilt around a dopant.", "known_errors": ["Against measurements, where the first method is judged by marks that were set beforehand. In these checks alone, a cell with any polar distortion counts as having a 1/ε of 0, since none of the measured crystals is ferroelectric.", "1/ε of zirconates, hafnates, scandates and like perovskites at room temperature, in r²SCAN+rVV10, PBEsol and the LDA: 22 values are off by a mean 10%, 13% and 11%, or with signs −2.5%, −8% and −2.3% (mark 20%). That passes.", "1/ε between undoped oxides or their axes, in r²SCAN+rVV10, PBEsol and the LDA: 20 changes are off by 23%, 24% and 26% of their mean size (mark 50%); the sign is right in 20, 20 and 20 of 20 (mark 80%). That passes. Scored again afterwards, with each polar cell's own permittivity: 20 changes are off by 24%, 26% and 26% of their mean size; the sign is right in 20, 19 and 20 of 20.", "1/ε with doping or alloying, in rutile, perovskites and MgO, where Al in rutile has only a sign, in r²SCAN+rVV10, PBEsol and the LDA: 7 changes are off by 132%, 122% and 136% of their mean size (mark 50%); the sign is right in 8, 5 and 7 of 10 (mark 80%). That misses. Scored again afterwards, with each polar cell's own permittivity: 7 changes are off by 62%, 72% and 63% of their mean size; the sign is right in 8, 6 and 7 of 10.", "The permittivity in a field has no check against measurements for such oxides.", "Undoped oxides' soft modes at room temperature, in r²SCAN+rVV10, PBEsol and the LDA: 11 values are off by a mean 17%, 27% and 15%, or with signs −14%, −27% and −9% (mark 15%). That misses.", "Undoped oxides' lattice constants at room temperature, in r²SCAN+rVV10, PBEsol and the LDA: 12 values are off by a mean 0.2%, 0.3% and 1.2%, or with signs −0.2%, −0.3% and −1.2% (mark 0.5%). That passes.", "Undoped oxides' optical permittivity, which for the first method is PBEsol's on its structure, in r²SCAN+rVV10, PBEsol and the LDA: 7 values are off by a mean 15%, 16% and 15%, or with signs 15%, 16% and 15% (mark 10%). That misses.", "Undoped oxides' gaps, mostly optical ones, in HSE06, the dielectric-dependent hybrid, r²SCAN+rVV10, PBEsol and the LDA: 18 values are off by a mean 8%, 6%, 29%, 42% and 40%, or with signs −2.6%, 3.0%, −29%, −42% and −40% (mark 10%); 11 changes are off by 38%, 20%, 38%, 48% and 43% of their mean size (mark 50%); the sign is right in 10, 11, 10, 9 and 10 of 11 (mark 80%). That passes.", "A ferroelectric cell's permittivity is that of one frozen domain. So a dopant or strain that makes it more polar can lower it here, and yet raise it at room temperature, by bringing the Curie point nearer. No such permittivity has a check against measurements.", "A finer k-mesh moved a soft mode's force constant by up to 0.1 eV/Å² in rutile, anatase and SrTiO₃, which is about 3% of a permittivity of 100, and 30% of one of 1,000. Equivalent axes can differ by as much. Four cases were repeated whole on finer meshes, which moved their gaps by under 1%.", "In the first 63 repeats in Quantum ESPRESSO, with other potentials, PBEsol's 1/ε differed by a median 3%. Soft crystals differed more: KTaO₃'s permittivity was about 330 here and 2,500 there, and BaO's 109 and 75.", "A doped cell is one arrangement, and not an average over them. So the arrangement, and the cell's shape, can decide the sign of a change, and of a trend with the share.", "The learned potential slightly favours polar forms. Of the first 135 cells that were searched again from another seed, two ended lower, by 1 and 4 meV per formula unit. "], "static_permittivity_along_a_b_c": {"r²SCAN+rVV10": [30.5, 26.5, 29.5], "PBEsol": [34.2, 28.4, 32.1], "LDA": [31.2, 26.3, 29.1]}, "mean_static_permittivity": {"r²SCAN+rVV10": 28.8, "PBEsol": 31.6, "LDA": 28.9}, "principal_static_permittivities": {"r²SCAN+rVV10": [25.3, 30.2, 31.0], "PBEsol": [27.5, 32.9, 34.3], "LDA": [25.5, 29.6, 31.4]}, "optical_permittivity_along_a_b_c": {"PBEsol on the r²SCAN+rVV10 structure": [4.46, 4.47, 4.49], "PBEsol": [4.46, 4.47, 4.49], "LDA": [4.47, 4.49, 4.51]}, "along a (the most polarisable axis in PBEsol)": {"static_permittivity's_numerical_range": {"r²SCAN+rVV10": [29.8, 31.4], "PBEsol": [33.1, 35.3], "LDA": [30.4, 32.2]}, "permittivity_between_fields_of_±1_MV_per_cm": {"r²SCAN+rVV10": 30.4, "PBEsol": 34.0, "LDA": 31.1}, "polarisation_gained_in_each_field_uC_per_cm2": {"r²SCAN+rVV10": [2.6, 2.6], "PBEsol": [2.92, 2.92], "LDA": [2.66, 2.66]}, "energy_stored_in_each_field_J_per_cm3": {"r²SCAN+rVV10": [1.3, 1.3], "PBEsol": [1.46, 1.46], "LDA": [1.32, 1.32]}}, "soft_mode_along_a_b_c_per_cm": {"r²SCAN+rVV10": [133, 137, 137], "PBEsol": [126, 134, 134], "LDA": [131, 211, 143]}, "its_share_of_the_ions'_permittivity": {"r²SCAN+rVV10": [0.2, 0.11, 0.1], "PBEsol": [0.2, 0.11, 0.08], "LDA": [0.2, 0.12, 0.09]}, "the_cell's_lowest_and_highest_optical_vibration_per_cm": {"PBEsol": [64, 810]}, "gap_eV": {"r²SCAN+rVV10": 3.78, "PBEsol": 3.31, "LDA": 3.23, "HSE06": 4.82, "dielectric-dependent hybrid": 5.35}, "dielectric-dependent_hybrid's_share_of_exact_exchange": 0.224, "space_group": {"r²SCAN+rVV10": "P-1", "PBEsol": "P-1", "LDA": "P-1"}, "a_b_c_A": {"r²SCAN+rVV10": [4.064, 4.08, 4.07], "PBEsol": [4.058, 4.078, 4.066], "LDA": [4.023, 4.043, 4.032]}, "angles_deg": {"r²SCAN+rVV10": [89.8, 90.0, 90.1], "PBEsol": [89.6, 90.0, 90.1], "LDA": [89.5, 90.0, 90.1]}, "volume_per_formula_unit_A3": {"r²SCAN+rVV10": 67.47, "PBEsol": 67.31, "LDA": 65.58}, "mean_polar_shift_of_Hf_along_a_b_c_A": {"r²SCAN+rVV10": [0.0, 0.0, 0.0], "PBEsol": [0.0, 0.0, 0.0], "LDA": [0.0, 0.0, 0.0]}, "mean_angle_at_the_anions_that_join_octahedra_deg": {"r²SCAN+rVV10": 157.6, "PBEsol": 156.5, "LDA": 155.6}, "what_explains_them_in_r²SCAN+rVV10": {"by_element": {"Sr": {"mean_bond_A": 2.685, "shortest_bond_A": 2.471, "coordination": 8.2, "largest_shift_A": 0.22, "mean_PBEsol_born_charge_along_a_b_c_e": [2.48, 2.54, 2.54]}, "Hf": {"mean_bond_A": 2.076, "shortest_bond_A": 2.039, "coordination": 6.0, "largest_shift_A": 0.0, "mean_PBEsol_born_charge_along_a_b_c_e": [5.72, 5.7, 5.71]}, "Ta": {"mean_bond_A": 1.993, "shortest_bond_A": 1.955, "coordination": 6.0, "largest_shift_A": 0.0, "mean_PBEsol_born_charge_along_a_b_c_e": [7.01, 6.43, 7.04]}, "In": {"mean_bond_A": 2.14, "shortest_bond_A": 2.114, "coordination": 5.9, "largest_shift_A": 0.0, "mean_PBEsol_born_charge_along_a_b_c_e": [3.65, 3.97, 3.62]}, "O": {"largest_shift_A": 0.43, "mean_PBEsol_born_charge_along_a_b_c_e": [-2.7, -2.7, -2.72]}}, "framework's_bonds": {"ideal": 48, "lost": 0, "new": 0}, "valence_edge": {"over_the_mean_potential_at_the_oxygen_cores_eV": 121.94, "elements'_shares": {"O": 0.86, "In": 0.09}}, "conduction_edge": {"over_the_mean_potential_at_the_oxygen_cores_eV": 125.73, "elements'_shares": {"Ta": 0.49, "Hf": 0.37, "O": 0.09}}}, "changes": {"from": "perovskite SrHfO₃, stress-free", "1000 over the mean static permittivity": {"r²SCAN+rVV10": -1.7, "PBEsol": -1.6, "LDA": -1.3, "methods_agree_on_the_sign": "yes"}, "the permittivity between fields of ±1 MV/cm along the most polarisable axis": {"r²SCAN+rVV10": 2.3, "PBEsol": 2.6, "LDA": 1.9, "methods_agree_on_the_sign": "yes"}, "the gap, in eV": {"r²SCAN+rVV10": -1.0, "PBEsol": -0.87, "LDA": -0.91, "HSE06": -1.04, "dielectric-dependent hybrid": -1.04, "methods_agree_on_the_sign": "yes"}}, "r²SCAN+rVV10_structure": {"cell_A": [[8.127, -0.005, -0.001], [-0.005, 8.16, 0.018], [-0.001, 0.018, 8.139]], "fractional_positions": {"Sr": "0.9995 0.0111 0.0090; 0.0012 0.0073 0.5156; 0.0011 0.5134 0.0149; 0.0028 0.5231 0.5136; 0.4972 0.9769 0.9864; 0.4989 0.9866 0.4851; 0.4988 0.4927 0.9844; 0.5005 0.4889 0.4910", "Hf": "0.2500 0.2500 0.2500; 0.2500 0.7500 0.2500; 0.7500 0.2500 0.2500; 0.7500 0.2500 0.7500; 0.7500 0.7500 0.2500; 0.7500 0.7500 0.7500", "Ta": "0.2500 0.2500 0.7500", "In": "0.2500 0.7500 0.7500", "O": "0.2199 0.2825 0.9936; 0.0009 0.2054 0.2725; 0.2877 0.0020 0.2177; 0.2801 0.2175 0.5064; 0.0065 0.2780 0.7144; 0.2143 0.0151 0.7824; 0.2911 0.7163 0.0050; 0.9994 0.7772 0.2053; 0.2123 0.4980 0.2823; 0.2089 0.7837 0.4950; 0.9953 0.7072 0.7809; 0.2857 0.4849 0.7176; 0.7827 0.2849 0.9990; 0.4991 0.2946 0.2275; 0.7122 0.0003 0.2155; 0.7173 0.2151 0.5010; 0.4935 0.2220 0.7856; 0.7861 0.0018 0.7838; 0.7115 0.7165 0.0007; 0.5006 0.7228 0.2947; 0.7878 0.4997 0.2845; 0.7885 0.7835 0.4993; 0.5047 0.7928 0.7191; 0.7139 0.4982 0.7162"}}, "run_times": ["a search with the learned potential PET-MAD (40 atoms): 282 s on 16 vCPUs (AMD EPYC).", "PBEsol relaxation in VASP, 3 runs (40 atoms): 399 to 573 s each on 32 vCPUs (AMD EPYC, Intel Xeon).", "PBEsol forces on displaced atoms in VASP, 8 runs (40 atoms): 1,607 to 2,310 s each on 32 vCPUs (AMD EPYC, Intel Xeon).", "r²SCAN+rVV10 relaxation in VASP (40 atoms): 1,050 s on 32 vCPUs (AMD EPYC).", "PBEsol permittivity and Born charges by perturbation theory in VASP, 2 runs (40 atoms): 1,884 to 3,090 s each on 32 vCPUs (AMD EPYC, Intel Xeon).", "r²SCAN+rVV10 forces on displaced atoms in VASP, 4 runs (40 atoms): 848 to 1,830 s each on 32 vCPUs (AMD EPYC, Intel Xeon).", "r²SCAN+rVV10 relaxation under constant forces in VASP (40 atoms): 993 s on 32 vCPUs (Intel Xeon).", "r²SCAN+rVV10 levels on a fine mesh in VASP (40 atoms): 576 s on 32 vCPUs (AMD EPYC).", "PBEsol relaxation under constant forces in VASP (40 atoms): 252 s on 32 vCPUs (Intel Xeon).", "PBEsol levels on a fine mesh in VASP, 2 runs (40 atoms): 730 to 840 s each on 32 vCPUs (AMD EPYC, Intel Xeon).", "LDA relaxation in VASP (40 atoms): 409 s on 32 vCPUs (Intel Xeon).", "LDA forces on displaced atoms in VASP, 3 runs (40 atoms): 608 to 757 s each on 32 vCPUs (AMD EPYC, Intel Xeon).", "LDA permittivity and Born charges by perturbation theory in VASP (40 atoms): 5,741 s on 32 vCPUs (Intel Xeon).", "LDA relaxation under constant forces in VASP (40 atoms): 190 s on 32 vCPUs (Intel Xeon).", "LDA levels on a fine mesh in VASP (40 atoms): 648 s on 32 vCPUs (AMD EPYC).", "HSE06 single point in VASP (40 atoms): 3,728 s on 32 vCPUs (Intel Xeon).", "dielectric-dependent hybrid single point in VASP (40 atoms): 1,636 s on 32 vCPUs (AMD EPYC)."]}